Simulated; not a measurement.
{"formula": "LaIrI", "space_group": "P-3m1", "property": "relaxed structure and formation energy", "method": {"name": "r²SCAN+rVV10", "program": "our DFT code", "known_error": "On layered crystals in our tests, it missed measured formation enthalpies by 0.08 eV per atom and volumes by 1.9% on average. Its competing phases and elements may have used any of our builds. Put on one zero, their energies agreed within 0.13 meV per atom in nine of ten, but about one magnetic run in fifty ended in another state."}, "notes": ["A learned potential took the relaxation's first steps, and DFT finished it. No distortion of lower symmetry was looked for, except any that an order of spins or orbitals brings, so the crystal may be unstable against one.", "The values with spin–orbit coupling rest on a further run, with no atom moved. All the others leave it out. In our tests on six compounds, our DFT code and VASP differed by 0.01 eV per atom on average in the coupling's effect on the formation energy.", "The hull is built from a list of measured and predicted phases of these elements, in the same method. Most of those were relaxed by a learned potential and then loosely by DFT, which in a few left the potential's cell as it was.", "In our tests the cohesive energies of 22 transition metals missed by 0.4 eV per atom on average, and a compound carries its elements' errors in proportion.", "The states at the Fermi level are averaged over about 0.1 eV.", "The formation energy is relative to double hcp La, fcc Ir and solid I₂."], "structure": {"cell": {"a": 4.368, "c": 11.534}, "sites": [["La", "2c", 0, 0, 0.1652], ["Ir", "2d", "1/3", "2/3", 0.0029], ["I", "2d", "1/3", "2/3", 0.6463]], "relaxed_in": "r²SCAN+rVV10", "before_relaxation": {"source": "a calculated one from the Alexandria database", "space_group": "P-3m1", "cell": {"a": 4.407, "c": 11.973}, "sites": [["La", "2c", 0, 0, 0.1597], ["Ir", "2d", "1/3", "2/3", 0.0024], ["I", "2d", "1/3", "2/3", 0.6588]]}}, "values": {"formation_energy_eV_per_atom": -1.258, "energy_above_hull_meV_per_atom": 0, "cohesive_energy_eV_per_atom": 5.68, "band_gap_eV": 0.0, "states_at_fermi_level_per_eV_per_atom": 0.23, "unenhanced_sommerfeld_coefficient_mJ_per_K2_per_mol_of_atoms": 0.55, "density_g_per_cm3": 7.98, "volume_Å3_per_atom": 31.77, "magnetic_order": "none", "formation_energy_with_spin_orbit_eV_per_atom": -1.244, "band_gap_with_spin_orbit_eV": 0.0, "states_at_fermi_level_with_spin_orbit_per_eV_per_atom": 0.25, "dimensions_of_bonding": 2, "is_polar": false, "nearest_neighbours_Å": {"Ir–Ir": 2.52, "La–Ir": 3.14, "La–I": 3.33}, "neighbours": {"La": "6 Ir (3 at 3.14 and 3 at 3.18 Å), 3 I at 3.33 Å and 1 La at 3.81 Å", "Ir": "3 Ir at 2.52 Å and 6 La (3 at 3.14 and 3 at 3.18 Å)", "I": "3 La at 3.33 Å [ILa₃ trigonal pyramid]"}, "lowest_mixture_of_other_formulas": [{"formula": "LaIr2", "space_group": "Fd-3m", "share_of_atoms": 0.444, "formation_energy_eV_per_atom": -0.768, "structure_is_from": "the Materials Project"}, {"formula": "LaI3", "space_group": "Cmcm", "share_of_atoms": 0.296, "formation_energy_eV_per_atom": -1.773, "structure_is_from": "the Materials Project"}, {"formula": "La3IrI3", "space_group": "I4_132", "share_of_atoms": 0.259, "formation_energy_eV_per_atom": -1.442, "structure_is_by_analogy": true}], "energy_above_that_mixture_meV_per_atom": -17}, "notes_on_the_results": {"notes": ["Through its 3 I, La shares corners with 6 La (La–I–La 82°). That count leaves out Ir.", "The strongest bonds, judged by their lengths, form layers, and the shortest contact between those is I–I at 4.21 Å.", "Another structure of this formula, one from Alexandria in space group R-3m, lies 1 meV per atom above the crystal, which counts as a tie, and has nearly the same volume.", "No lower state came from starting with parallel or opposed spins.", "It has no gap, as the valence and conduction bands overlap, by at least 0.57 eV.", "With spin–orbit coupling it has no gap, as the valence and conduction bands overlap by at least 0.59 eV. Without it there is none, as they overlap by at least 0.57 eV. The two overlaps come from different k-points, so a change in them needn't all be the coupling's."]}, "run_times": {"relaxation_and_ground_state": ["The learned potential PET-MAD, first guess at the structure, which DFT may not use (6 atoms): 13 s on 4 vCPUs (Intel Xeon).", "Our DFT code, r²SCAN+rVV10 single point, 6 runs (6 atoms): from 7 s (192 k-points, light settings) to 35 s (192 k-points, spin-polarised, light settings) on 4 vCPUs (Intel Xeon), summing to 1.7 min.", "Our DFT code, r²SCAN+rVV10 single point, 3 runs (12 atoms, spin-polarised, light settings): from 12 s to 21 s (both of those: 128 k-points) on 16 vCPUs (Intel Xeon), summing to 53 s.", "Our DFT code, r²SCAN+rVV10 relaxation, 2 runs (6 atoms): 17 s (243 k-points, 7 steps) and 17 s (605 k-points, 5 steps) on 16 vCPUs (Intel Xeon).", "Our DFT code, r²SCAN+rVV10 single point with band energies, 2 runs (6 atoms, 243 k-points): 6 s (bands at 139 k-points) and 16 s (bands at 450 k-points) on 16 vCPUs.", "Our DFT code, r²SCAN+rVV10 single point with band energies (6 atoms, 243 k-points, bands at 6 k-points): 13 s on 4 vCPUs (Intel Xeon).", "Our DFT code, r²SCAN+rVV10 single point with density of states (6 atoms, 144 k-points, 1,152-point k-mesh for the density of states): 7 s on 16 vCPUs (Intel Xeon).", "Our DFT code, r²SCAN+rVV10+SOC single point with density of states (6 atoms, 144 k-points, 1,152-point k-mesh for the density of states): 17 s on 16 vCPUs (Intel Xeon).", "Our DFT code, r²SCAN+rVV10+SOC single point with band energies (6 atoms, 144 k-points, bands at 11 k-points): 8 s on 16 vCPUs (Intel Xeon).", "Together these used 46 vCPU-minutes."]}}